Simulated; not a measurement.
{"formula": "BaCu2O2", "space_group": "I4_1/amd", "property": "effective masses", "method": {"name": "r²SCAN without spin–orbit coupling or phonons, as the bare bands' conductivity masses, averaged over each edge's carriers at 300 K", "program": "The DFT code and BoltzTraP2 26.3.1", "known_error": "In our tests against HSE06 with spin–orbit coupling, r²SCAN's mean masses were 8% off for the electrons of 12 semiconductors and 13% off for the holes of nine, which were mostly too light."}, "notes": ["A carrier's mass is the harmonic mean over directions.", "The distance to the next band is the least at one k-point, among the states within 0.1 eV of the edge.", "The remaining notes are on the crystal's structure and ground state.", "r²SCAN puts Cu's and Ag's filled d levels too high, so such a compound's gap is typically 0.8 to 1.5 eV too narrow, and can close."], "values": {"electron_mass_mₑ": 0.38, "electron_masses_by_direction_mₑ": {"in the ab plane": 0.3, "along c": 0.84}, "electron_density_of_states_mass_mₑ": 0.41, "effective_density_of_conduction_states_at_300_K_per_cm3": 6.6e+18, "conduction_bottom_at": "Γ", "distance_to_the_next_conduction_band_eV": 0.65, "hole_mass_mₑ": 1.6, "hole_masses_by_direction_mₑ": {"in the ab plane": 4.3, "along c": 0.73}, "hole_density_of_states_mass_mₑ": 2.1, "effective_density_of_valence_states_at_300_K_per_cm3": 7.8e+19, "valence_top_at": "Γ", "distance_to_the_next_valence_band_eV": 0.07}, "structure": {"origin_choice": 2, "cell": {"a": 5.729, "c": 10.034}, "sites": [["Ba", "4a", 0, 0.75, 0.125], ["Cu", "8d", 0, 0, 0.5], ["O", "8e", 0, 0.25, 0.1372]], "relaxed_in": "r²SCAN", "starting_structure": "a measured one from the Crystallography Open Database"}, "ground_state": {"method": "r²SCAN", "program": "dft", "energy_above_hull_meV_per_atom": 0, "magnetic_order": "none"}, "run_times": {"this_property": ["r²SCAN single point with band energies, 4 runs (10 atoms, 75 k-points): from 9 s (bands at 51 k-points) to 23 s (bands at 101 k-points) on 4 vCPUs (AMD EPYC), summing to 55 s.", "r²SCAN single point with band energies, 2 runs (10 atoms, 75 k-points, bands at 320 k-points): 13 to 18 s each on 16 vCPUs.", "BoltzTraP2, band interpolation and Boltzmann transport (10 atoms, 6 bands, 261 irreducible k-points): 11 s on 4 vCPUs (AMD EPYC).", "Together these used 13 vCPU-minutes."]}}